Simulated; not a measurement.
{"formula": "YAlS3", "space_group": "Pnma", "property": "electric field gradients and quadrupole couplings", "method": {"name": "r²SCAN", "program": "dft", "known_error": "In our tests on 74 crystals, 83 quadrupole couplings of various elements lay typically 10% from the measured ones, and within 25% four times in five, though small ones can be far off."}, "notes": ["The gradients are for atoms at rest. Vzz is the tensor's principal value of largest size. A coupling is the size of eQVzz/h, for the isotope's tabulated quadrupole moment Q (Stone, IAEA, INDC(NDS)-0833, 2021). A site's number counts its element's sites in the structure's order.", "The remaining notes are on the crystal's structure and ground state.", "The gap in r²SCAN is typically 20 to 30% too narrow, by our tests."], "caution": "The crystal's structure or ground state is in some doubt; see the notes after the results.", "values": {"sites": {"Y": {"Vzz_1e21_V_per_m2": -5.85, "asymmetry": 0.35}, "Al": {"Vzz_1e21_V_per_m2": 1.54, "asymmetry": 0.17, "Vzz_axis": "towards a neighbouring S", "isotope": "27Al", "quadrupole_coupling_size_MHz": 5.45, "highest_NQR_line_MHz": 1.63}, "S1": {"Vzz_1e21_V_per_m2": 5.8, "asymmetry": 0.75, "isotope": "33S", "quadrupole_coupling_size_MHz": 9.73, "highest_NQR_line_MHz": 5.3}, "S2": {"Vzz_1e21_V_per_m2": 5.56, "asymmetry": 0.36, "isotope": "33S", "quadrupole_coupling_size_MHz": 9.33, "highest_NQR_line_MHz": 4.76}}}, "structure": {"cell": {"a": 6.794, "b": 9.048, "c": 6.255}, "sites": [["Y", "4c", 0.1012, 0.25, 0.4641], ["Al", "4a", 0, 0, 0], ["S", "4c", 0.4713, 0.25, 0.6239], ["S", "8d", 0.1841, 0.5578, 0.6836]], "relaxed_in": "r²SCAN", "starting_structure": "a calculated one from the Alexandria database"}, "ground_state": {"method": "r²SCAN", "program": "dft", "energy_above_hull_meV_per_atom": 46, "magnetic_order": "none"}, "notes_on_the_results": {"notes": ["By Löwdin's projections, Al's p orbital along the axis of Vzz holds 0.56 electrons, and the two across it 0.59 each on average. These counts move charge from anions to cations, so they compare only between sites with like neighbours, and to about 0.03 electron. In our tests an imbalance of under 0.2 electron followed the gradient poorly.", "The remaining notes are on the crystal's structure and ground state.", "Another structure of this formula, one from Alexandria in space group Ama2, lies 8 meV per atom below the crystal."]}, "run_times": {"this_property": ["r²SCAN single point with electric field gradients (20 atoms, 96 k-points): 11 s on 4 vCPUs (AMD EPYC).", "r²SCAN single point (20 atoms, 96 k-points): 21 s on 4 vCPUs (AMD EPYC).", "Together these used 2.1 vCPU-minutes."]}}